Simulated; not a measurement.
{"material": "amorphous Ba₀.₆Hf₀.₄O₁.₄ on 4H-SiC", "family": "amorphous insulators on GaN and silicon carbide", "design": {"channel": "4H-SiC", "host": "Ba", "guest": "Hf", "share": 0.4, "nitrogen": 0}, "what": "one cell of amorphous Ba₀.₆Hf₀.₄O₁.₄", "formula": "Ba24Hf16O56", "method": "Quenched from the melt with the learned potential PET-MAD, which also gave the vibrations, and relaxed with its cell in r²SCAN (our DFT code). The gap with vibrations is from one snapshot, so its difference from the gap at rest is noisy. A gap is at Γ. It passes over one filled level for every 20 anions, and up to as many empty ones that are spread over fewer than ten atoms. The optical permittivity is from r²SCAN in VASP.", "check_against_measurements": {"summary": "Barriers for holes were compared with 18 photoemission values from three groups, mostly of simple oxides on GaN. A change of insulator within one group's values was 0.63 eV off, against 1.03 eV for predicting no change, but among the metal oxides alone it was hardly better than predicting no change. Barriers for electrons failed the same check (1.6 eV off, no better than no change), and oxynitrides, the interface's own dipole and the other properties are unchecked.", "properties": {"barrier for holes": {"bar": "missed, with an error in a change of 0.63 eV, where 0.5 was allowed and predicting no change gives 1.03", "least_change_taken_as_resolved": "0.65 eV"}}, "failed": {"barrier for electrons": "an error in a change of 1.63 eV, against a bar of 0.50 and 1.60 for predicting no change"}}, "known_limit": "Against 12 measured cases on GaN and SiC, ten of this method's conduction edges were within about 0.8 eV, as often high as low. MgO's was about 3 eV too low, and that of an oxide of Al and Ti 1.5 eV too high. So a change in the barrier for electrons between insulators was no better than predicting none.", "caveats": ["By our own rule, a cell is partly crystallised if its cations' strongest Bragg peak is over half a perfect crystal's. Glassy ones have 0.15 to 0.4 of it, and some lie between.", "The hybrid's gaps of these glasses can miss those of real films by about 2 eV either way. Silica's is 9.9 eV against a measured 8.9 (Afanas'ev and Stesmans, 2000), and MgO's barriers on GaN are 2.3 eV for holes and 0.1 for electrons, against a measured 1.2 and 2.8 (Supardan and colleagues, 2019)."], "quench_ps": 14.1, "partly_crystallised": false, "density_g_cm3": 6.44, "optical_permittivity_zz": 3.479, "gap_ev": {"r2scan": 3.639, "hse06": 4.561, "dielectric_dependent_pbe0": 5.616, "dielectric_dependent_pbe0_with_vibrations": 5.478}, "cations": {"Ba": {"anions_around": 5.917, "median_bond_angstrom": 2.737}, "Hf": {"anions_around": 5.188, "median_bond_angstrom": 2.043}}, "largest_force_left_ev_angstrom": 0.036, "structure_from_learned_potential": {"lattice_angstrom": [[12.313, 0.0, 0.0], [0.0, 12.313, 0.0], [0.0, 0.0, 12.313]], "sites_fractional": [["O", 0.9283, 0.426, 0.7769], ["Ba", 0.0608, 0.0154, 0.2984], ["O", 0.8598, 0.0804, 0.864], ["Hf", 0.5649, 0.8753, 0.976], ["Ba", 0.3202, 0.0807, 0.8257], ["O", 0.4596, 0.9819, 0.4381], ["O", 0.8948, 0.6476, 0.5421], ["Hf", 0.7796, 0.7484, 0.6186], ["O", 0.9892, 0.8689, 0.4429], ["O", 0.1494, 0.7484, 0.0177], ["O", 0.2493, 0.3221, 0.2163], ["O", 0.0724, 0.9148, 0.8725], ["O", 0.9607, 0.7025, 0.2723], ["Hf", 0.5539, 0.1185, 0.0611], ["Ba", 0.7193, 0.5423, 0.4428], ["Ba", 0.8697, 0.0258, 0.525], ["O", 0.3601, 0.5138, 0.2968], ["Hf", 0.3078, 0.6347, 0.411], ["Ba", 0.237, 0.5384, 0.6784], ["Hf", 0.7037, 0.2606, 0.5265], ["O", 0.8473, 0.9456, 0.2755], ["O", 0.1508, 0.8587, 0.1924], ["Ba", 0.9111, 0.7671, 0.89], ["Ba", 0.4596, 0.347, 0.6758], ["Ba", 0.8225, 0.0016, 0.063], ["O", 0.9553, 0.3222, 0.0443], ["O", 0.4793, 0.0859, 0.2062], ["O", 0.3245, 0.1926, 0.5827], ["O", 0.3768, 0.2711, 0.8416], ["O", 0.5033, 0.7837, 0.8563], ["O", 0.5857, 0.3857, 0.5096], ["O", 0.8236, 0.6447, 0.7484], ["Hf", 0.1412, 0.9159, 0.0294], ["Ba", 0.9808, 0.2765, 0.6217], ["O", 0.7307, 0.1649, 0.4038], ["Ba", 0.0914, 0.8218, 0.6095], ["O", 0.6335, 0.6898, 0.6266], ["O", 0.4671, 0.8005, 0.0828], ["Ba", 0.6298, 0.6112, 0.8461], ["Hf", 0.4092, 0.3966, 0.9339], ["O", 0.248, 0.4041, 0.0011], ["O", 0.4388, 0.9882, 0.6748], ["O", 0.6931, 0.1937, 0.0652], ["O", 0.7457, 0.7096, 0.2754], ["Hf", 0.2855, 0.4645, 0.1508], ["Hf", 0.4425, 0.0887, 0.5555], ["O", 0.7543, 0.8358, 0.4751], ["O", 0.4463, 0.2573, 0.0811], ["Hf", 0.8313, 0.6175, 0.1704], ["Ba", 0.0153, 0.536, 0.3927], ["Hf", 0.0965, 0.7031, 0.173], ["O", 0.7146, 0.5843, 0.0663], ["O", 0.5827, 0.4728, 0.3009], ["Hf", 0.0078, 0.0483, 0.8085], ["O", 0.2558, 0.1056, 0.2751], ["Ba", 0.047, 0.489, 0.9653], ["Ba", 0.6352, 0.9961, 0.3239], ["O", 0.3844, 0.514, 0.824], ["Ba", 0.2058, 0.2616, 0.4308], ["O", 0.0588, 0.471, 0.5831], ["Ba", 0.3435, 0.6919, 0.9483], ["Ba", 0.6306, 0.3984, 0.1085], ["O", 0.1767, 0.6663, 0.3255], ["O", 0.6236, 0.9761, 0.108], ["Ba", 0.6791, 0.0321, 0.7553], ["Ba", 0.8204, 0.2854, 0.9006], ["Hf", 0.8635, 0.811, 0.355], ["Ba", 0.4656, 0.8025, 0.5827], ["Ba", 0.8694, 0.2787, 0.2831], ["Ba", 0.1296, 0.217, 0.0448], ["O", 0.2767, 0.989, 0.0143], ["O", 0.8214, 0.3691, 0.4901], ["O", 0.8513, 0.4875, 0.2592], ["O", 0.4226, 0.5143, 0.0721], ["Ba", 0.3561, 0.9111, 0.2433], ["O", 0.0288, 0.0326, 0.6521], ["O", 0.4256, 0.2693, 0.3607], ["Hf", 0.4683, 0.4194, 0.3954], ["O", 0.8219, 0.8811, 0.6957], ["O", 0.7897, 0.195, 0.6472], ["O", 0.0148, 0.2043, 0.4051], ["O", 0.1525, 0.5515, 0.1454], ["Ba", 0.5401, 0.6583, 0.2079], ["O", 0.2656, 0.7016, 0.5562], ["O", 0.4217, 0.7341, 0.3722], ["O", 0.5317, 0.0344, 0.922], ["O", 0.035, 0.0253, 0.0844], ["Hf", 0.3702, 0.2042, 0.2249], ["O", 0.5727, 0.4049, 0.908], ["O", 0.9571, 0.6555, 0.0712], ["Hf", 0.9508, 0.5537, 0.6832], ["O", 0.0996, 0.1686, 0.8433], ["O", 0.0614, 0.6415, 0.753], ["O", 0.5724, 0.1724, 0.5987], ["O", 0.719, 0.8415, 0.9486], ["O", 0.3653, 0.4929, 0.506]]}, "structure_after_r2scan": {"lattice_angstrom": [[12.296, -0.076, -0.173], [-0.076, 12.222, 0.45], [-0.173, 0.45, 12.111]], "sites_fractional": [["O", 0.9246, 0.4266, 0.7778], ["Ba", 0.0691, 0.0142, 0.322], ["O", 0.8564, 0.0445, 0.8623], ["Hf", 0.5529, 0.8812, 0.9734], ["Ba", 0.3214, 0.0939, 0.8079], ["O", 0.4571, 0.9759, 0.4405], ["O", 0.8844, 0.641, 0.5362], ["Hf", 0.7676, 0.7334, 0.6171], ["O", 0.9947, 0.8624, 0.4664], ["O", 0.1759, 0.7525, 0.0322], ["O", 0.2559, 0.3234, 0.2091], ["O", 0.1324, 0.923, 0.851], ["O", 0.9652, 0.7008, 0.2799], ["Hf", 0.5501, 0.12, 0.0614], ["Ba", 0.722, 0.5371, 0.4297], ["Ba", 0.8639, 0.0138, 0.5385], ["O", 0.3539, 0.5133, 0.2999], ["Hf", 0.3176, 0.6309, 0.4216], ["Ba", 0.2427, 0.5054, 0.6915], ["Hf", 0.6999, 0.253, 0.5185], ["O", 0.8641, 0.9447, 0.2844], ["O", 0.1361, 0.8764, 0.1887], ["Ba", 0.8867, 0.7983, 0.8769], ["Ba", 0.5105, 0.3753, 0.6986], ["Ba", 0.8168, 0.9912, 0.073], ["O", 0.9597, 0.3129, 0.0564], ["O", 0.4853, 0.0891, 0.214], ["O", 0.2936, 0.1543, 0.5746], ["O", 0.3567, 0.3029, 0.8244], ["O", 0.5018, 0.7997, 0.8431], ["O", 0.5907, 0.3875, 0.5072], ["O", 0.8381, 0.6493, 0.7543], ["Hf", 0.1595, 0.9221, 0.0203], ["Ba", 0.9777, 0.2714, 0.6236], ["O", 0.7243, 0.1521, 0.4049], ["Ba", 0.1219, 0.8304, 0.6389], ["O", 0.6296, 0.658, 0.6285], ["O", 0.4499, 0.799, 0.0719], ["Ba", 0.6244, 0.6205, 0.8573], ["Hf", 0.4063, 0.4036, 0.9382], ["O", 0.2385, 0.4292, 0.992], ["O", 0.4418, 0.9918, 0.6738], ["O", 0.6939, 0.1876, 0.0663], ["O", 0.7491, 0.716, 0.2706], ["Hf", 0.2789, 0.4745, 0.1498], ["Hf", 0.4342, 0.0914, 0.5428], ["O", 0.7512, 0.8273, 0.4689], ["O", 0.4405, 0.2584, 0.0729], ["Hf", 0.8313, 0.6333, 0.165], ["Ba", 0.0201, 0.523, 0.3855], ["Hf", 0.1005, 0.7126, 0.1782], ["O", 0.7139, 0.5915, 0.0619], ["O", 0.5747, 0.4607, 0.2909], ["Hf", 0.0136, 0.047, 0.8303], ["O", 0.2579, 0.1016, 0.2728], ["Ba", 0.03, 0.5051, 0.9739], ["Ba", 0.6368, 0.9771, 0.3304], ["O", 0.406, 0.5328, 0.8244], ["Ba", 0.2043, 0.2735, 0.4312], ["O", 0.058, 0.47, 0.5848], ["Ba", 0.3359, 0.6967, 0.9247], ["Ba", 0.6436, 0.396, 0.1096], ["O", 0.1917, 0.6793, 0.3256], ["O", 0.6111, 0.9696, 0.1105], ["Ba", 0.6598, 0.0317, 0.7507], ["Ba", 0.8398, 0.2659, 0.8987], ["Hf", 0.8758, 0.803, 0.3687], ["Ba", 0.4693, 0.7997, 0.5971], ["Ba", 0.8707, 0.2736, 0.2762], ["Ba", 0.1422, 0.2245, 0.0312], ["O", 0.2826, 0.019, 0.0253], ["O", 0.8205, 0.3585, 0.4724], ["O", 0.8517, 0.4918, 0.247], ["O", 0.4207, 0.5177, 0.0709], ["Ba", 0.3555, 0.9081, 0.2445], ["O", 0.0167, 0.0232, 0.6706], ["O", 0.4227, 0.2565, 0.3748], ["Hf", 0.4654, 0.4109, 0.3969], ["O", 0.7741, 0.8702, 0.6924], ["O", 0.7827, 0.1912, 0.6488], ["O", 0.0189, 0.2024, 0.4035], ["O", 0.1376, 0.5486, 0.1633], ["Ba", 0.5371, 0.6567, 0.2033], ["O", 0.2812, 0.6918, 0.5663], ["O", 0.4364, 0.7261, 0.3786], ["O", 0.5223, 0.0458, 0.9185], ["O", 0.0326, 0.0223, 0.0139], ["Hf", 0.3734, 0.2018, 0.2284], ["O", 0.5701, 0.4003, 0.9097], ["O", 0.957, 0.6865, 0.0675], ["Hf", 0.9586, 0.5568, 0.6819], ["O", 0.0595, 0.1978, 0.8302], ["O", 0.0784, 0.633, 0.7541], ["O", 0.5603, 0.1801, 0.5959], ["O", 0.7061, 0.8384, 0.9605], ["O", 0.3698, 0.4784, 0.5132]]}, "run_times": ["r²SCAN and HSE06 on the channel's crystal in our DFT code (8 atoms): 8 s on 16 vCPUs (Intel Xeon).", "melt, quench and vibrations of the glass with PET-MAD, 6 runs (96 atoms): 1,616 to 1,726 s each on 4 vCPUs (AMD EPYC).", "r²SCAN relaxation of the glass in our DFT code, 6 runs (96 atoms): 256 to 1,363 s each on 16 vCPUs (AMD EPYC, Intel Xeon).", "levels of the glass in our DFT code, once with HSE06 and twice with dielectric-dependent PBE0, 6 runs (96 atoms): 517 to 951 s each on 16 vCPUs (AMD EPYC).", "melt and quench of the insulator on the channel with PET-MAD, 10 runs (264 atoms): 1,079 to 1,382 s each on 16 vCPUs (AMD EPYC).", "r²SCAN relaxation of the stack in our DFT code, 10 runs (360 atoms): 238 to 875 s each on 16 vCPUs (Intel Xeon)."]}